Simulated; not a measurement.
{"formula": "EuAcS2", "space_group": "P4/mmm", "property": "electric field gradients and quadrupole couplings", "method": {"name": "r²SCAN+rVV10", "program": "dft", "known_error": "In our tests on 74 crystals, none a known magnet or with a U, 83 quadrupole couplings lay typically 10% from the measured ones, but small ones can be far off, and in four salts with nearly degenerate d orbitals Fe's Mössbauer splittings were mostly 1.6 to 3 times too large."}, "notes": ["The gradients are for atoms at rest. Vzz is the tensor's principal value of largest size. A coupling is the size of eQVzz/h, for the isotope's tabulated quadrupole moment Q (Stone, IAEA, INDC(NDS)-0833, 2021). A site's number counts its element's sites in the structure's order.", "Spin–orbit coupling is left out, which can move the gradients at and beside Eu. In our tests it moved some heavy elements' by next to nothing, and Bi's in Bi₂Se₃ by over half.", "We haven't compared a gradient at Eu with measurement, so the known error doesn't cover it.", "We haven't compared a gradient at Ac with measurement, so the known error doesn't cover it.", "The gradients are those of the magnetic state, whose order, uneven filling of the orbitals or slight distortion can give a site a gradient or an asymmetry that the structure's symmetry forbids. Where it makes a site's atoms differ, the largest is given. An NQR line leaves out the hyperfine field of that order, which would split it.", "The remaining notes are on the crystal's structure and ground state.", "r²SCAN puts Eu's filled 4f levels too high, which narrows the gap of a compound of divalent Eu or closes it, and its volume can be 5% too small."], "caution": "Some of these results are doubtful; see the notes after them.", "structure": {"cell": {"a": 4.229, "c": 5.974}, "sites": [["Eu", "1a", 0, 0, 0], ["Ac", "1d", 0.5, 0.5, 0.5], ["S", "1b", 0, 0, 0.5], ["S", "1c", 0.5, 0.5, 0]], "relaxed_in": "r²SCAN+rVV10", "starting_structure": "a guess, made by putting other elements into another crystal's structure, and relaxing or resizing it with learned potentials"}, "values": {"sites": {"Eu": {"Vzz_1e21_V_per_m2": 1.28, "asymmetry": 0.06, "isotope": "151Eu", "quadrupole_coupling_size_MHz": 28.1, "highest_NQR_line_MHz": 8.41}, "Ac": {"Vzz_1e21_V_per_m2": -2.07, "asymmetry": 0.02}, "S1": {"Vzz_1e21_V_per_m2": 1.52, "asymmetry": 0.0, "Vzz_axis": "along c (towards a neighbouring Eu)", "isotope": "33S", "quadrupole_coupling_size_MHz": 2.55, "highest_NQR_line_MHz": 1.27}, "S2": {"Vzz_1e21_V_per_m2": -1.63, "asymmetry": 0.02, "Vzz_axis": "along c (towards a neighbouring Ac)", "isotope": "33S", "quadrupole_coupling_size_MHz": 2.73, "highest_NQR_line_MHz": 1.36}}}, "ground_state": {"method": "r²SCAN+rVV10", "program": "dft", "energy_above_hull_meV_per_atom": 12, "magnetic_order": "antiferromagnetic"}, "notes_on_the_results": {"notes": ["By Löwdin's projections, S1's p orbital along the axis of Vzz holds 1.52 electrons, and the two across it 1.52 each on average; S2's p orbital along the axis of Vzz holds 1.54 electrons, and the two across it 1.55 each on average. These counts move charge from anions to cations, so they compare only between sites with like neighbours, and to about 0.03 electron. In our tests an imbalance of under 0.2 electron followed the gradient poorly.", "At Eu and Ac, a coarser mesh of k-points may change the gradient by up to a quarter, or by 0.04 × 10²¹ V/m² where it is small.", "The remaining notes are on the crystal's structure and ground state.", "r²SCAN+rVV10 can choose the wrong magnetic order in a metal."]}, "run_times": {"this_property": ["r²SCAN+rVV10 single point with electric field gradients, 2 runs (8 atoms, spin-polarised): 41 s (880 k-points) and 64 s (1,820 k-points) on 16 vCPUs (Intel Xeon).", "r²SCAN+rVV10 single point (8 atoms, 1,008 k-points, spin-polarised): 46 s on 16 vCPUs (Intel Xeon).", "Together these used 40 vCPU-minutes."]}}